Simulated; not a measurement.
{"material": "amorphous Si₂₂Se₇₈", "nominal_atomic_percent": {"Se": 78.0, "Si": 22.0}, "how_its_cells_were_made": "A learned potential (a NEP) cooled 6 melts of about 100 atoms (starting temperature 1200 K) at 0.7 K/ps, under 0.3 GPa, and another, PET-MAD, annealed them. VASP, in r²SCAN+rVV10 without spin, then relaxed each glass's atoms and volume at 0 K. The melts were cooled under a load, which was chosen to bring six trial glasses near their measured densities. So fast a quench leaves more disorder than a real glass has, and the composition may really crystallise or unmix.", "cell": "Number 5 of 6. One cell's values scatter about the glass's.", "atoms_in_the_cell": {"Se": 78, "Si": 22}, "structure": {"method": "A learned potential's quench, last relaxed in r²SCAN+rVV10 by our DFT code.", "cubic_cell_side_angstrom": 14.584, "positions_angstrom": {"Se": [[5.6, 3.54, 7.37], [11.14, 10.45, 4.63], [4.97, 1.8, 8.81], [1.64, 6.35, 2.69], [7.07, 13.89, 14.56], [8.64, 2.22, 9.15], [2.48, 4.87, 6.17], [6.71, 7.63, 2.62], [4.72, 9.07, 8.24], [14.31, 6.26, 7.52], [6.66, 6.5, 6.12], [5.11, 5.26, 0.32], [9.45, 2.23, 0.59], [8.85, 12.22, 6.75], [2.73, 2.44, 9.32], [0.08, 0.38, 10.52], [3.81, 14.52, 11.49], [5.18, 11.04, 11.61], [9.58, 5.35, 2.52], [0.0, 13.48, 14.05], [5.55, 6.18, 4.06], [3.4, 9.42, 1.97], [13.95, 5.24, 11.25], [4.28, 3.45, 5.45], [14.16, 11.83, 4.99], [4.37, 13.36, 2.85], [8.79, 13.78, 11.52], [4.36, 12.55, 7.85], [6.11, 2.0, 2.02], [9.64, 5.21, 4.87], [10.23, 8.79, 1.64], [11.56, 12.23, 0.89], [0.62, 1.67, 6.05], [11.72, 3.51, 7.21], [5.79, 10.4, 4.83], [12.11, 7.22, 7.56], [13.83, 9.55, 13.91], [8.25, 5.67, 13.16], [1.82, 6.78, 13.76], [7.79, 13.4, 3.58], [2.45, 6.39, 10.07], [12.57, 12.0, 11.66], [1.89, 4.17, 1.85], [2.46, 9.58, 5.34], [7.13, 13.37, 9.88], [10.91, 8.91, 10.74], [11.32, 1.85, 11.88], [14.18, 9.28, 1.69], [1.56, 11.52, 11.17], [12.26, 11.05, 8.04], [3.3, 12.45, 14.43], [6.4, 2.32, 12.74], [5.08, 6.77, 7.8], [9.07, 5.8, 9.44], [0.15, 9.56, 5.11], [12.72, 6.79, 3.98], [7.37, 8.56, 10.75], [9.2, 9.3, 3.67], [10.72, 0.74, 13.86], [12.27, 3.03, 3.38], [2.21, 13.47, 7.98], [0.66, 3.81, 5.13], [5.68, 13.87, 6.4], [4.19, 9.22, 12.81], [6.51, 10.68, 0.91], [14.41, 8.88, 10.09], [0.62, 12.29, 2.88], [9.58, 1.36, 5.47], [2.12, 0.64, 4.57], [9.32, 8.58, 7.27], [0.59, 0.01, 2.89], [12.97, 5.61, 0.66], [2.53, 3.5, 12.68], [11.31, 0.04, 8.67], [9.89, 10.68, 0.3], [5.53, 5.22, 10.98], [2.49, 9.33, 7.75], [7.7, 11.46, 8.7]], "Si": [[2.88, 4.88, 14.48], [5.57, 9.6, 2.68], [14.06, 7.0, 2.11], [2.27, 0.26, 9.82], [1.54, 5.43, 11.94], [7.29, 1.57, 0.11], [10.28, 1.77, 7.61], [6.31, 14.3, 2.09], [10.82, 3.25, 5.13], [5.83, 12.65, 4.47], [11.86, 5.18, 2.63], [4.35, 10.45, 0.16], [0.01, 13.07, 11.8], [12.42, 8.97, 9.03], [6.25, 4.57, 13.05], [7.54, 6.29, 11.07], [9.96, 0.79, 10.37], [3.42, 12.38, 12.15], [9.22, 8.08, 9.51], [10.42, 10.58, 6.77], [13.11, 11.72, 13.89], [0.23, 6.67, 9.67]]}}, "density": {"method": "The volume that VASP's r²SCAN+rVV10 gave after the learned potential's quench.", "known_error": "It was about 4% under the measured density in 32 chalcogenide glasses and films.", "g_per_cm3": 3.63}, "thermal_conductivity": {"method": "Calculated by the harmonic theory of Allen and Feldman, in r²SCAN+rVV10 without spin, by our plane-wave PAW DFT code. That relaxed the cell's atoms again at its volume, to 0.003 eV/Å, and found its force constants by perturbation theory, at 300 eV and Γ. They were interpolated to 4×4×4 wavevectors, with the long-ranged forces of the Born charges. A mode's diffusivity sums its couplings to the others by the heat flux, and we gave that sum's delta function a Gaussian's standard deviation of 0.42 meV, which is four spacings of the lower half of the modes. The modes have Bose–Einstein statistics, and the structure is frozen at every temperature. Anharmonicity, the long free paths of sound waves, any electrons' heat and a film's interfaces are left out.", "known_error": "It usually reads low, and it failed its check on changes. For about 35 chalcogenide glasses and films at room temperature, it gave a median of about 0.75 of the measured value, and 0.6 to 1.15 for eight in ten. Most bulk selenides read about 0.7, as did Ge₂Sb₂Te₅, the best-measured film, while one laboratory's films and two Te-rich glasses mostly read high. It followed the changes among bulk Ge–Ga–Se glasses, but among like tellurides it did worse than assuming none. Other temperatures are unchecked, and many such glasses soften or crystallise below 600 K.", "at_300_k_w_per_m_k": 0.142, "along_x_y_and_z_at_300_k_w_per_m_k": [0.132, 0.133, 0.162], "by_temperature_w_per_m_k": {"100 K": 0.12, "150 K": 0.13, "200 K": 0.136, "250 K": 0.14, "300 K": 0.142, "400 K": 0.145, "500 K": 0.146, "600 K": 0.147}}, "dielectric_response": {"method": "Perturbation theory in r²SCAN+rVV10 by our DFT code, on one shifted k-point, with the ions' part from the harmonic modes at Γ. One soft mode can dominate that part in a cell.", "known_error": "These weren't checked against measurements, and defect levels in a quenched cell's gap can inflate them. In 99 chalcogenide cells the electronic constant was a median 6% above that of a method in VASP, and the static one 9%.", "electronic_dielectric_constant": 5.21, "static_dielectric_constant": 6.43, "mean_born_charges_e": {"Se": -0.63, "Si": 2.25}}, "run_times": ["r²SCAN+rVV10 relaxation, perturbation theory with a field and Allen–Feldman sums in our DFT code (100 atoms): 1,054 s on 16 vCPUs (AMD EPYC)."]}